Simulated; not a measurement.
{"material": "amorphous SiO₂/largely crystalline HfO₂ with an oxide layer of 75% Gd and 25% Dy", "family": "dipole layers between amorphous silica and largely crystalline hafnia", "design": {"dopant": "Dy", "codopant": "Gd", "share": 75}, "added_cations_1e14_per_cm2": {"Dy": 1.81, "Gd": 5.44}, "method": "Learned potentials made this structure. NEP89 quenched the two films, and PET-MAD relaxed them, and then, with every mass set to 25 u, melted the middle of the stack at 5000 K, held it at 3200 K for 4.5 ps, cooled it to 1400 K in 9 ps and then to 100 K, and relaxed it. r²SCAN in VASP at 420 eV (PAW, Γ point, dipole correction) then relaxed it for up to 12 steps, towards 0.12 eV/Å. Atoms tagged 0 stayed where the potentials put them, and those tagged 2 moved as one body. A threshold shift is the vacuum step of a blank, which is the same stack with a layer of HfO₂, less this stack's. The learned potential is poor for open 4f shells, so it melted Y in place of Dy, and only the DFT relaxation tells the two apart. There Dy is trivalent, with its 4f electrons held in the core, so their levels are left out of the gap. The learned potential is poor for open 4f shells, so it melted Y in place of Gd, and only the DFT relaxation tells the two apart. There Gd is trivalent, with its 4f electrons held in the core, so their levels are left out of the gap. Our DFT code has no PAW file of Eu, Gd or Yb with 4f in the core, so VASP calculated these cells. The undoped ones are our DFT code's.", "check_against_measurements": "This method missed its check: for six elements, differences between mean shifts were 0.32 V off, where 0.25 was allowed and predicting no change gives 0.44. That supports a large change's direction, and not its size. The other quantities are unchecked. Measured with Dy alone, in other stacks: about −0.25 V from a 1 nm cap, of which an unknown share reached the interface (Van Elshocht et al., Journal of Vacuum Science and Technology B 27, 209, 2009). Measured with Gd alone, in other stacks: about −0.35 V from a cap of unknown dose, though +0.11 V without the gate's silicon overlayer (Caraveo-Frescas et al., Applied Physics Letters, 2012).", "limits": "There is no silicon channel, gate metal or fixed charge, and the layer was put at the interface by hand. The potentials have no explicit long-range electrostatics. PET-MAD's energies favour large dipoles more than r²SCAN's do, so it probably exaggerates differences between layers. The slab's free faces can set its gap. The melt's height is fixed by an assumed volume for each oxide, which the added thickness mostly repeats.", "note": "This is one small glass. Its step scatters from glass to glass by 0.6 to 1.2 V, depending on the layer, so only the mean of many is a prediction. A state's shares are of its weight inside VASP's PAW spheres, and another division would give other shares.", "caution": "Some of these results are doubtful; see the notes after them.", "zero_of_the_shifts": "The blank only adds HfO₂ to HfO₂, which should shift nothing, yet its vacuum step lies 0.26 ± 0.05 V from that of the stack with no layer, for an unknown cause. So the zero of these shifts is unsure by about that much, and those from the blank were mostly more negative than the measured ones.", "threshold_shift_of_all_cells_V": {"mean": -0.475, "standard_error": 0.069, "cells": 128, "mean_from_the_stack_with_no_layer": -0.21}, "r2SCAN": {"vacuum_step_hafnia_less_silica_eV": -1.142, "slab_gap_eV": 4.27, "highest_filled_state_shares": {"Si": 0.0, "O": 0.92, "Hf": 0.03, "Gd": 0.03, "Dy": 0.02}, "lowest_empty_state_shares": {"Si": 0.0, "O": 0.2, "Hf": 0.72, "Gd": 0.05, "Dy": 0.02}, "threshold_shift_V": -0.231, "largest_force_left_eV_per_angstrom": 0.088, "dopants": {"Dy": {"effective_coordination_number": 6.09, "oxygen_bond_angstrom": 2.324, "share_of_its_oxygens_on_Si": 0.08, "share_of_its_oxygens_on_Hf": 0.92}, "Gd": {"effective_coordination_number": 5.18, "oxygen_bond_angstrom": 2.259, "share_of_its_oxygens_on_Si": 0.48, "share_of_its_oxygens_on_Hf": 0.52}}, "Si_O_Si_bridges": 43, "oxygens_on_one_Si": 10, "O_O_bonds": 0}, "structure_from_the_learned_potentials": {"cell_angstrom": [10.5, 10.5, 29.0], "elements": "Si Si Si O Si O Si O O O O Si Si Si Si O O Si O Si Si O O Si O Si O O Si O O Si O Si O Si Si O Si Si Si O O O O O O O O Si O O O O Si O O O O O O O O O O O O O O O O O O Hf Hf O O O O O O O O O Hf O O O O O O O O Hf O O O Hf O Hf O O Hf O Hf Hf Hf O O O Hf O O Hf Hf O O Hf O O Hf Hf O O O Hf Hf O O Hf Hf O Hf O O O O Hf Hf O O Hf O O O Gd O Dy O Gd Gd Gd O O O O O O O Gd O O Dy Gd", "tags": "10111100011101110101110110100110100001000111000001010100100100000101011121111211211122212221211122121122112222222211222211212111121121211212122111111111111111111111", "positions_angstrom": [[3.461, 5.412, 11.156], [4.583, 10.281, 6.049], [5.365, 7.743, 10.884], [9.243, 10.343, 12.054], [10.04, 8.952, 12.069], [8.483, 3.914, 9.954], [7.96, 3.932, 8.434], [3.571, 0.845, 5.291], [2.392, 4.998, 7.553], [2.657, 3.43, 14.557], [4.549, 9.084, 10.412], [9.066, 6.145, 11.839], [2.43, 1.911, 5.808], [3.973, 0.02, 10.99], [4.889, 2.784, 10.433], [3.036, 0.655, 9.789], [4.439, 0.126, 7.652], [2.972, 5.009, 14.194], [9.932, 1.533, 7.307], [7.665, 3.706, 11.327], [9.316, 1.281, 11.266], [4.563, 6.492, 11.705], [4.771, 2.489, 8.829], [1.003, 9.829, 14.786], [5.876, 6.95, 9.566], [3.667, 1.329, 8.453], [2.965, 6.163, 9.802], [2.744, 3.464, 5.379], [8.448, 7.494, 6.605], [9.143, 7.644, 12.618], [3.436, 10.302, 12.454], [3.612, 7.319, 6.336], [2.609, 5.116, 12.556], [7.721, 10.218, 5.867], [0.664, 5.128, 5.687], [2.115, 6.365, 8.384], [6.062, 6.389, 8.074], [6.127, 3.666, 10.914], [2.249, 4.91, 5.928], [8.604, 1.15, 8.161], [9.87, 1.815, 5.703], [5.023, 1.331, 11.168], [10.441, 8.575, 10.502], [8.911, 6.554, 10.271], [9.361, 3.34, 5.366], [0.924, 1.578, 5.238], [7.606, 2.42, 7.976], [9.434, 7.773, 7.883], [8.337, 8.736, 5.565], [9.957, 7.429, 9.388], [4.711, 6.505, 7.214], [3.688, 3.829, 10.792], [7.852, 10.403, 7.48], [8.152, 2.28, 11.905], [9.651, 4.77, 6.109], [9.295, 4.494, 7.682], [0.669, 6.456, 9.032], [6.132, 10.405, 5.522], [3.072, 6.178, 5.279], [7.836, 5.105, 12.167], [4.128, 8.732, 5.749], [7.008, 7.414, 7.299], [8.808, 6.131, 5.775], [6.715, 4.896, 8.064], [2.352, 7.602, 7.345], [10.097, 0.03, 15.1], [8.712, 0.802, 5.124], [1.858, 6.585, 18.168], [2.51, 1.845, 7.435], [8.948, 0.914, 9.712], [6.4, 8.152, 12.013], [10.382, 5.481, 12.476], [8.622, 1.681, 23.803], [3.233, 7.136, 19.594], [8.486, 10.368, 19.658], [4.097, 5.267, 20.061], [4.854, 10.416, 18.195], [8.592, 3.431, 21.848], [9.896, 5.178, 16.233], [9.506, 3.211, 18.233], [0.938, 8.667, 23.876], [7.291, 1.715, 19.374], [7.2, 5.043, 19.786], [9.454, 6.666, 18.285], [4.747, 5.169, 22.333], [8.626, 8.673, 23.812], [8.59, 10.42, 21.856], [4.356, 8.382, 14.876], [5.867, 3.422, 22.036], [3.377, 1.673, 23.815], [8.595, 6.931, 21.847], [4.342, 1.708, 20.22], [0.622, 6.925, 22.047], [3.522, 3.428, 19.575], [7.396, 9.935, 17.778], [1.593, 3.382, 19.315], [3.378, 8.664, 23.803], [7.336, 6.922, 23.429], [0.784, 2.514, 16.642], [10.002, 5.177, 22.334], [1.782, 5.887, 14.891], [9.227, 8.122, 16.202], [7.331, 3.426, 23.429], [3.343, 6.902, 21.855], [8.197, 6.804, 19.818], [3.446, 10.427, 19.597], [10.002, 8.672, 22.346], [3.337, 10.426, 21.858], [3.338, 3.413, 21.849], [3.376, 5.16, 23.809], [10.003, 1.674, 22.341], [0.936, 1.675, 23.871], [0.933, 5.175, 23.867], [7.334, 10.424, 23.437], [8.31, 9.928, 15.885], [9.768, 5.107, 20.254], [0.615, 3.424, 22.05], [2.087, 10.42, 23.446], [6.187, 8.67, 23.86], [0.616, 10.422, 22.063], [8.28, 3.426, 19.836], [8.038, 5.988, 16.695], [6.182, 5.173, 23.858], [3.983, 3.092, 17.637], [8.623, 5.181, 23.8], [0.487, 1.731, 18.53], [5.918, 8.691, 18.519], [6.81, 9.47, 14.719], [9.732, 3.195, 14.216], [2.086, 6.916, 23.44], [9.2, 3.069, 16.04], [2.095, 8.891, 19.438], [4.746, 1.674, 22.339], [9.724, 8.682, 20.119], [6.184, 1.679, 23.862], [9.808, 1.582, 20.25], [7.947, 1.472, 16.152], [4.754, 8.668, 22.336], [2.836, 2.068, 16.189], [5.862, 10.423, 22.052], [2.32, 0.943, 18.202], [2.086, 3.42, 23.438], [5.868, 6.919, 22.038], [4.327, 7.479, 17.961], [4.674, 1.42, 15.704], [6.017, 7.255, 13.925], [7.777, 6.408, 14.82], [0.296, 8.453, 18.084], [7.472, 4.071, 16.718], [10.254, 6.819, 14.643], [3.157, 7.205, 16.115], [0.388, 4.992, 18.302], [6.941, 7.03, 18.024], [1.324, 8.534, 15.791], [0.684, 8.996, 13.291], [0.225, 1.992, 11.472], [4.564, 8.68, 20.202], [9.94, 0.022, 18.15], [4.34, 5.669, 14.697], [0.764, 3.45, 12.893], [2.253, 0.376, 14.99], [7.203, 8.694, 20.056], [6.113, 1.74, 17.395], [4.658, 10.346, 14.227]]}, "structure_after_r2SCAN": {"cell_angstrom": [10.5, 10.5, 29.0], "elements": "Si Si Si O Si O Si O O O O Si Si Si Si O O Si O Si Si O O Si O Si O O Si O O Si O Si O Si Si O Si Si Si O O O O O O O O Si O O O O Si O O O O O O O O O O O O O O O O O O Hf Hf O O O O O O O O O Hf O O O O O O O O Hf O O O Hf O Hf O O Hf O Hf Hf Hf O O O Hf O O Hf Hf O O Hf O O Hf Hf O O O Hf Hf O O Hf Hf O Hf O O O O Hf Hf O O Hf O O O Gd O Dy O Gd Gd Gd O O O O O O O Gd O O Dy Gd", "tags": "10111100011101110101110110100110100001000111000001010100100100000101011121111211211122212221211122121122112222222211222211212111121121211212122111111111111111111111", "positions_angstrom": [[3.426, 5.432, 11.14], [4.583, 10.281, 6.049], [5.286, 7.786, 10.812], [9.091, 10.311, 12.005], [9.914, 8.945, 11.993], [8.448, 3.897, 9.965], [7.96, 3.932, 8.434], [3.571, 0.845, 5.291], [2.392, 4.998, 7.553], [2.511, 3.434, 14.467], [4.434, 9.072, 10.27], [8.964, 6.151, 11.751], [2.43, 1.911, 5.808], [3.843, -0.031, 10.924], [4.825, 2.767, 10.447], [2.948, 0.666, 9.741], [4.439, 0.126, 7.652], [2.826, 5.018, 14.144], [9.932, 1.533, 7.307], [7.608, 3.687, 11.326], [9.235, 1.253, 11.257], [4.533, 6.522, 11.682], [4.771, 2.489, 8.829], [0.813, 9.86, 14.655], [5.863, 6.941, 9.563], [3.667, 1.329, 8.453], [2.98, 6.19, 9.778], [2.744, 3.464, 5.379], [8.448, 7.494, 6.605], [8.994, 7.65, 12.512], [3.275, 10.161, 12.354], [3.612, 7.319, 6.336], [2.53, 5.176, 12.502], [7.721, 10.218, 5.867], [0.664, 5.128, 5.687], [2.115, 6.365, 8.384], [6.062, 6.389, 8.074], [6.068, 3.622, 10.944], [2.249, 4.91, 5.928], [8.604, 1.15, 8.161], [9.87, 1.815, 5.703], [4.874, 1.303, 11.192], [10.385, 8.563, 10.46], [8.839, 6.536, 10.179], [9.361, 3.34, 5.366], [0.924, 1.578, 5.238], [7.606, 2.42, 7.976], [9.434, 7.773, 7.883], [8.337, 8.736, 5.565], [9.942, 7.403, 9.364], [4.711, 6.505, 7.214], [3.647, 3.848, 10.781], [7.852, 10.403, 7.48], [8.063, 2.243, 11.88], [9.651, 4.77, 6.109], [9.295, 4.494, 7.682], [0.667, 6.435, 9.041], [6.132, 10.405, 5.522], [3.072, 6.178, 5.279], [7.748, 5.115, 12.119], [4.128, 8.732, 5.749], [7.008, 7.414, 7.299], [8.808, 6.131, 5.775], [6.715, 4.896, 8.064], [2.352, 7.602, 7.345], [9.897, 0.054, 14.942], [8.712, 0.802, 5.124], [1.598, 6.626, 18.032], [2.51, 1.845, 7.435], [8.918, 0.9, 9.7], [6.266, 8.306, 11.944], [10.3, 5.519, 12.363], [8.239, 1.711, 23.59], [2.95, 7.159, 19.435], [8.149, 10.43, 19.464], [3.774, 5.281, 19.897], [4.518, 10.431, 17.998], [8.209, 3.462, 21.636], [9.652, 5.2, 16.093], [9.206, 3.205, 18.039], [0.555, 8.697, 23.664], [6.987, 1.765, 19.216], [6.902, 5.109, 19.522], [9.195, 6.683, 18.133], [4.364, 5.199, 22.12], [8.243, 8.703, 23.6], [8.206, 10.45, 21.644], [4.261, 8.484, 14.83], [5.484, 3.452, 21.824], [2.994, 1.704, 23.602], [8.212, 6.961, 21.634], [3.994, 1.715, 20.031], [0.239, 6.956, 21.835], [3.208, 3.439, 19.414], [7.057, 10.047, 17.607], [1.293, 3.312, 19.162], [2.995, 8.694, 23.59], [6.953, 6.952, 23.216], [0.519, 2.566, 16.472], [9.619, 5.207, 22.121], [1.603, 5.857, 14.82], [9.021, 8.179, 16.11], [6.948, 3.457, 23.216], [2.96, 6.933, 21.642], [7.885, 6.876, 19.605], [3.122, 10.446, 19.396], [9.619, 8.702, 22.133], [2.954, 10.456, 21.645], [2.955, 3.444, 21.636], [2.993, 5.19, 23.596], [9.62, 1.705, 22.128], [0.552, 1.705, 23.658], [0.55, 5.205, 23.654], [6.951, 10.454, 23.224], [8.146, 9.989, 15.795], [9.436, 5.1, 20.06], [0.232, 3.455, 21.838], [1.704, 10.45, 23.234], [5.804, 8.7, 23.648], [0.233, 10.452, 21.85], [7.974, 3.492, 19.625], [7.814, 6.027, 16.548], [5.798, 5.203, 23.646], [3.679, 3.07, 17.503], [8.24, 5.211, 23.587], [0.17, 1.733, 18.318], [5.612, 8.747, 18.332], [6.713, 9.498, 14.592], [9.491, 3.284, 14.047], [1.703, 6.947, 23.227], [8.938, 3.12, 15.859], [1.806, 8.907, 19.273], [4.363, 1.704, 22.126], [9.383, 8.72, 19.924], [5.801, 1.71, 23.649], [9.492, 1.593, 20.041], [7.705, 1.526, 15.962], [4.371, 8.698, 22.124], [2.588, 2.032, 16.062], [5.478, 10.454, 21.84], [1.977, 0.896, 17.97], [1.703, 3.451, 23.225], [5.485, 6.949, 21.825], [4.097, 7.451, 17.848], [4.441, 1.455, 15.552], [5.852, 7.277, 13.812], [7.65, 6.443, 14.673], [0.02, 8.481, 17.952], [7.227, 4.126, 16.533], [10.083, 6.863, 14.546], [2.96, 7.289, 15.982], [0.155, 4.988, 18.125], [6.712, 7.149, 17.792], [1.108, 8.578, 15.675], [0.554, 8.993, 13.195], [0.156, 1.933, 11.464], [4.249, 8.73, 20.01], [9.586, 0.042, 17.928], [4.181, 5.71, 14.635], [0.648, 3.474, 12.831], [2.033, 0.423, 14.837], [6.881, 8.752, 19.859], [5.869, 1.739, 17.215], [4.652, 10.419, 14.043]]}, "notes_on_the_results": {"known_limit": "Where our DFT code holds a lanthanide's 4f shell in the core, it uses pslibrary's PAW files with an added f projector. That projector was set by agreement with VASP, so a repeat in VASP isn't wholly independent. "}, "run_times": ["melt and quench of 2 cells with the learned potential PET-MAD, 64 runs (164 atoms): 1,963 to 4,196 s each on 4 vCPUs (AMD EPYC, Intel Xeon).", "r²SCAN relaxation in VASP, 128 runs (164 atoms): 984 to 3,728 s each on 16 vCPUs (AMD EPYC, Intel Xeon).", "HSE06 single point in VASP, 4 runs (164 atoms): 1,331 to 1,927 s each on 16 vCPUs (AMD EPYC, Intel Xeon)."]}